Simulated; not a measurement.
{"material": "amorphous SiO₂/largely crystalline HfO₂ with an oxide layer of 75% Al and 25% Te", "family": "dipole layers between amorphous silica and largely crystalline hafnia", "design": {"dopant": "Al", "codopant": "Te", "share": 25}, "added_cations_1e14_per_cm2": {"Al": 5.44, "Te": 1.81}, "method": "Learned potentials made this structure. NEP89 quenched the two films, and PET-MAD relaxed them, and then, with every mass set to 25 u, melted the middle of the stack at 5000 K, held it at 3200 K for 4.5 ps, cooled it to 1400 K in 9 ps and then to 100 K, and relaxed it. r²SCAN at 500 eV (PAW, Γ point, dipole correction) then relaxed it for up to 12 steps, towards 0.12 eV/Å. Atoms tagged 0 stayed where the potentials put them, and those tagged 2 moved as one body. The undoped stacks' and crystalline oxides' values were calculated beforehand in the DFT code, with the same PAW files. A threshold shift is the vacuum step of a blank, which is the same stack with a layer of HfO₂, less this stack's.", "check_against_measurements": "This method missed its check: for six elements, differences between mean shifts were 0.32 V off, where 0.25 was allowed and predicting no change gives 0.44. That supports a large change's direction, and not its size. The other quantities are unchecked. Measured with Al alone, in other stacks: +40 mV for each 10¹⁴/cm² (Suarez-Segovia et al., IEEE Electron Device Letters), and +0.12 V for 0.56 nm of its oxide (Zheng et al., IEEE Transactions on Electron Devices, 2022). No measured shift was compared for Te.", "limits": "There is no silicon channel, gate metal or fixed charge, and the layer was put at the interface by hand. The potentials have no explicit long-range electrostatics. PET-MAD's energies favour large dipoles more than r²SCAN's do, so it probably exaggerates differences between layers. The slab's free faces can set its gap. The melt's height is fixed by an assumed volume for each oxide, which the added thickness mostly repeats.", "note": "This is one small glass. Its step scatters from glass to glass by 0.6 to 1.2 V, depending on the layer, so only the mean of many is a prediction. A state's shares are as the DFT code divides it among the atoms, and another division would give other shares.", "zero_of_the_shifts": "The blank only adds HfO₂ to HfO₂, which should shift nothing, yet its vacuum step lies 0.26 ± 0.05 V from that of the stack with no layer, for an unknown cause. So the zero of these shifts is unsure by about that much, and those from the blank were mostly more negative than the measured ones. This layer's mean shift is negative from the blank and positive from the stack with no layer, so the calculation doesn't show which way it moves a threshold.", "threshold_shift_of_all_cells_V": {"mean": -0.056, "standard_error": 0.079, "cells": 127, "mean_from_the_stack_with_no_layer": 0.21}, "r2SCAN": {"vacuum_step_hafnia_less_silica_eV": -0.982, "slab_gap_eV": 3.761, "highest_filled_state_shares": {"Si": 0.01, "O": 0.91, "Hf": 0.01, "Al": 0.02, "Te": 0.05}, "lowest_empty_state_shares": {"Si": 0.02, "O": 0.46, "Hf": 0.05, "Al": 0.01, "Te": 0.47}, "threshold_shift_V": -0.993, "largest_force_left_eV_per_angstrom": 0.097, "dopants": {"Al": {"effective_coordination_number": 4.62, "oxygen_bond_angstrom": 1.828, "share_of_its_oxygens_on_Si": 0.3, "share_of_its_oxygens_on_Hf": 0.61}, "Te": {"effective_coordination_number": 3.04, "oxygen_bond_angstrom": 1.917, "share_of_its_oxygens_on_Si": 0.33, "share_of_its_oxygens_on_Hf": 0.33}}, "Si_O_Si_bridges": 43, "oxygens_on_one_Si": 10, "O_O_bonds": 0}, "structure_from_the_learned_potentials": {"cell_angstrom": [10.5, 10.5, 29.0], "elements": "Si Si O O O Si O Si Si O O Si O O Si O O O O O O Si O O Si Si Si Si O O O Si O O O O Si O Si O O O O O Si O O O Si O O Si O Si O O Si O O O Si O Si O O O O O Si O Si O O O O Hf O Hf O Hf O O Hf O Hf Hf O O Hf O O O Hf O Hf O Hf O O O Hf O Hf O Hf Hf O Hf O O O O O O O O O O O O Hf O O O O Hf Hf O O Hf O O O Hf Hf Hf O Hf O O Hf O O O Al O O O O Al O Al O O O Te O Te O O Al Al Al O O", "tags": "011011000100011110110110101111011001110111111100100100111010000011000100212111112222122221121212211111221112212111212121221212121222212221112211111111111111111111111", "positions_angstrom": [[5.265, 9.789, 6.318], [7.481, 5.796, 9.343], [1.443, 5.212, 15.364], [4.364, 3.748, 6.723], [8.449, 5.162, 10.443], [2.238, 4.036, 14.584], [2.082, 4.79, 7.374], [4.171, 7.804, 8.332], [0.012, 1.104, 7.045], [4.521, 10.39, 11.53], [4.382, 6.175, 8.051], [0.307, 8.926, 6.054], [2.952, 1.602, 7.528], [8.905, 1.294, 15.653], [9.991, 7.369, 11.201], [7.859, 3.333, 13.303], [6.415, 6.55, 13.245], [5.263, 8.869, 7.696], [9.703, 3.212, 11.289], [0.714, 8.299, 11.65], [6.665, 4.502, 8.844], [4.586, 8.785, 11.346], [1.794, 2.938, 9.268], [0.81, 10.486, 6.157], [1.932, 8.708, 12.621], [8.231, 9.89, 6.291], [0.992, 9.096, 15.359], [7.011, 7.281, 11.906], [3.035, 4.501, 13.176], [2.08, 10.331, 12.481], [0.596, 0.721, 8.543], [8.292, 2.599, 11.913], [1.275, 2.794, 14.218], [3.448, 6.298, 5.682], [4.139, 8.991, 5.392], [8.63, 7.437, 12.14], [3.122, 0.672, 11.581], [7.089, 2.672, 10.781], [2.056, 1.378, 8.861], [3.41, 8.104, 12.275], [9.449, 8.073, 9.847], [1.449, 8.22, 14.068], [6.642, 6.722, 10.39], [3.298, 3.311, 15.709], [9.933, 4.584, 10.426], [3.287, 2.172, 12.073], [1.498, 8.148, 5.263], [10.365, 4.466, 8.85], [6.558, 3.429, 14.268], [6.758, 9.815, 5.632], [2.825, 8.132, 7.473], [5.946, 3.365, 9.819], [8.307, 6.558, 8.143], [2.994, 7.885, 5.866], [4.188, 8.17, 9.891], [2.681, 0.548, 10.036], [4.067, 3.573, 12.281], [8.932, 0.849, 6.682], [9.196, 4.217, 16.165], [9.318, 9.075, 5.364], [3.603, 5.219, 6.943], [0.397, 2.699, 6.935], [4.455, 2.186, 7.33], [5.073, 0.924, 6.493], [4.744, 3.95, 10.813], [0.187, 5.872, 11.106], [5.297, 2.321, 8.729], [10.45, 8.149, 7.472], [1.056, 3.74, 8.043], [6.109, 8.612, 11.833], [9.045, 8.014, 8.302], [8.076, 9.159, 7.724], [2.264, 5.646, 23.678], [5.436, 0.204, 16.472], [9.26, 5.646, 23.674], [9.368, 8.221, 17.774], [7.416, 2.047, 17.695], [4.003, 5.876, 19.621], [2.224, 6.939, 19.901], [7.667, 0.635, 19.42], [9.253, 2.837, 23.734], [2.259, 0.396, 23.684], [0.511, 1.688, 23.312], [0.515, 0.434, 21.728], [9.576, 2.581, 17.146], [9.266, 9.525, 22.214], [9.265, 0.398, 23.685], [0.51, 3.161, 21.925], [4.012, 6.936, 23.31], [5.852, 1.752, 19.761], [7.205, 4.85, 17.997], [5.761, 8.086, 23.737], [7.673, 5.982, 19.669], [5.757, 0.396, 23.67], [2.234, 8.34, 18.427], [7.52, 0.429, 21.727], [2.263, 4.274, 22.206], [9.233, 4.613, 20.107], [2.274, 4.39, 19.96], [6.653, 4.737, 15.184], [5.855, 3.343, 18.482], [5.811, 9.752, 19.898], [9.257, 4.272, 22.208], [7.498, 5.682, 21.728], [0.495, 5.697, 19.585], [4.066, 0.628, 19.517], [3.886, 9.712, 18.05], [5.755, 4.276, 22.21], [2.264, 2.838, 23.734], [9.137, 6.528, 16.622], [2.262, 8.088, 23.736], [9.509, 7.071, 19.582], [2.237, 1.709, 19.417], [9.554, 1.722, 19.05], [7.516, 8.407, 21.925], [1.059, 2.013, 16.931], [5.757, 5.644, 23.688], [9.2, 9.921, 20.129], [4.0, 0.427, 21.722], [5.31, 3.426, 13.269], [5.763, 9.518, 22.207], [5.754, 2.836, 23.734], [2.34, 9.738, 20.078], [4.013, 8.403, 21.917], [7.532, 7.585, 18.385], [4.007, 1.687, 23.304], [2.412, 3.275, 18.129], [4.009, 3.15, 21.909], [5.794, 4.479, 20.122], [7.511, 6.936, 23.312], [0.515, 8.407, 21.915], [0.516, 5.684, 21.723], [7.504, 3.156, 21.915], [0.507, 0.427, 19.654], [0.515, 6.94, 23.306], [2.264, 9.524, 22.208], [4.016, 5.68, 21.726], [5.728, 8.357, 18.393], [4.223, 2.055, 17.809], [4.018, 7.251, 18.054], [7.507, 1.69, 23.306], [9.267, 8.086, 23.737], [0.559, 4.316, 17.947], [0.48, 9.492, 18.299], [7.736, 5.472, 16.388], [4.633, 8.497, 15.037], [6.167, 2.231, 15.329], [2.266, 8.927, 16.36], [0.789, 0.123, 14.858], [3.939, 9.736, 16.118], [7.315, 10.142, 14.732], [4.517, 1.826, 15.993], [8.561, 1.07, 12.431], [3.278, 0.732, 15.375], [5.722, 7.0, 19.889], [8.998, 0.04, 14.078], [0.82, 6.872, 17.732], [5.223, 6.716, 14.836], [7.759, 9.994, 17.721], [6.458, 6.974, 16.231], [0.14, 5.501, 16.534], [1.69, 1.518, 15.307], [7.133, 0.654, 16.29], [4.114, 4.49, 18.135], [10.016, 8.779, 15.889]]}, "structure_after_r2SCAN": {"cell_angstrom": [10.5, 10.5, 29.0], "elements": "Si Si O O O Si O Si Si O O Si O O Si O O O O O O Si O O Si Si Si Si O O O Si O O O O Si O Si O O O O O Si O O O Si O O Si O Si O O Si O O O Si O Si O O O O O Si O Si O O O O Hf O Hf O Hf O O Hf O Hf Hf O O Hf O O O Hf O Hf O Hf O O O Hf O Hf O Hf Hf O Hf O O O O O O O O O O O O Hf O O O O Hf Hf O O Hf O O O Hf Hf Hf O Hf O O Hf O O O Al O O O O Al O Al O O O Te O Te O O Al Al Al O O", "tags": "011011000100011110110110101111011001110111111100100100111010000011000100212111112222122221121212211111221112212111212121221212121222212221112211111111111111111111111", "positions_angstrom": [[5.265, 9.789, 6.318], [7.518, 5.77, 9.345], [1.801, 5.166, 15.194], [4.364, 3.748, 6.723], [8.476, 5.109, 10.447], [2.548, 3.938, 14.503], [2.082, 4.79, 7.374], [4.171, 7.804, 8.332], [0.012, 1.104, 7.045], [4.651, 10.373, 11.437], [4.382, 6.175, 8.051], [0.307, 8.926, 6.054], [2.952, 1.602, 7.528], [9.313, 1.219, 15.425], [10.074, 7.379, 11.173], [8.105, 3.246, 13.152], [6.493, 6.466, 13.151], [5.263, 8.869, 7.696], [9.858, 3.161, 11.185], [0.837, 8.296, 11.534], [6.665, 4.502, 8.844], [4.725, 8.768, 11.316], [1.799, 2.936, 9.262], [0.81, 10.486, 6.157], [2.069, 8.661, 12.51], [8.231, 9.89, 6.291], [1.348, 8.995, 15.265], [7.122, 7.277, 11.886], [3.349, 4.453, 13.138], [2.211, 10.288, 12.399], [0.596, 0.721, 8.543], [8.474, 2.486, 11.767], [1.588, 2.693, 14.143], [3.448, 6.298, 5.682], [4.139, 8.991, 5.392], [8.737, 7.437, 12.142], [3.252, 0.642, 11.515], [7.252, 2.556, 10.652], [2.056, 1.378, 8.861], [3.557, 8.076, 12.229], [9.466, 8.073, 9.842], [1.602, 8.111, 13.932], [6.722, 6.729, 10.381], [3.584, 3.158, 15.63], [9.982, 4.585, 10.418], [3.478, 2.127, 12.027], [1.498, 8.148, 5.263], [10.365, 4.466, 8.85], [6.867, 3.383, 14.168], [6.758, 9.815, 5.632], [2.825, 8.132, 7.473], [6.064, 3.303, 9.786], [8.307, 6.558, 8.143], [2.994, 7.885, 5.866], [4.268, 8.15, 9.881], [2.747, 0.548, 9.993], [4.32, 3.482, 12.266], [8.932, 0.849, 6.682], [9.614, 4.094, 15.994], [9.318, 9.075, 5.364], [3.603, 5.219, 6.943], [0.397, 2.699, 6.935], [4.455, 2.186, 7.33], [5.073, 0.924, 6.493], [4.956, 3.923, 10.831], [0.232, 5.871, 11.082], [5.297, 2.321, 8.729], [10.45, 8.149, 7.472], [1.056, 3.74, 8.043], [6.246, 8.622, 11.82], [9.045, 8.014, 8.302], [8.076, 9.159, 7.724], [2.802, 5.392, 23.43], [5.88, 0.103, 16.19], [9.798, 5.391, 23.427], [9.848, 8.113, 17.695], [7.944, 1.854, 17.519], [4.503, 5.652, 19.375], [2.748, 6.728, 19.679], [8.172, 0.416, 19.225], [9.791, 2.582, 23.486], [2.797, 0.141, 23.436], [1.049, 1.433, 23.064], [1.053, 0.179, 21.481], [10.019, 2.459, 16.989], [9.804, 9.27, 21.967], [9.803, 0.142, 23.438], [1.048, 2.906, 21.678], [4.55, 6.681, 23.063], [6.357, 1.533, 19.537], [7.664, 4.677, 17.781], [6.3, 7.831, 23.49], [8.188, 5.766, 19.459], [6.295, 0.141, 23.423], [2.747, 8.135, 18.204], [8.058, 0.174, 21.48], [2.801, 4.019, 21.959], [9.754, 4.373, 19.851], [2.791, 4.172, 19.724], [7.059, 4.752, 14.985], [6.353, 3.125, 18.25], [6.314, 9.524, 19.663], [9.795, 4.016, 21.961], [8.036, 5.428, 21.48], [1.008, 5.506, 19.37], [4.592, 0.391, 19.3], [4.417, 9.494, 17.795], [6.293, 4.021, 21.963], [2.802, 2.583, 23.487], [9.564, 6.415, 16.506], [2.8, 7.833, 23.488], [10.026, 6.85, 19.441], [2.755, 1.497, 19.229], [10.038, 1.52, 18.88], [8.054, 8.152, 21.678], [1.48, 1.794, 16.835], [6.295, 5.389, 23.441], [9.713, 9.655, 19.846], [4.538, 0.172, 21.475], [5.553, 3.241, 13.259], [6.301, 9.263, 21.959], [6.292, 2.581, 23.487], [2.891, 9.514, 19.839], [4.551, 8.148, 21.67], [8.049, 7.439, 18.306], [4.545, 1.432, 23.056], [2.896, 3.07, 17.925], [4.547, 2.896, 21.662], [6.317, 4.24, 19.887], [8.049, 6.681, 23.064], [1.053, 8.152, 21.668], [1.054, 5.429, 21.476], [8.042, 2.901, 21.668], [1.043, 0.27, 19.416], [1.053, 6.685, 23.058], [2.802, 9.269, 21.961], [4.554, 5.425, 21.479], [6.221, 8.101, 18.136], [4.684, 1.846, 17.63], [4.489, 7.014, 17.785], [8.046, 1.435, 23.059], [9.805, 7.831, 23.49], [1.033, 4.147, 17.722], [1.032, 9.331, 18.095], [8.188, 5.365, 16.219], [5.063, 8.377, 14.83], [6.569, 2.276, 15.329], [2.708, 8.778, 16.14], [1.173, 0.024, 14.793], [4.379, 9.61, 15.897], [7.762, 10.025, 14.536], [4.946, 1.678, 15.826], [8.802, 0.971, 12.263], [3.698, 0.618, 15.171], [6.197, 6.76, 19.639], [9.411, -0.011, 13.873], [1.284, 6.719, 17.552], [5.527, 6.577, 14.846], [8.2, 9.814, 17.496], [6.855, 6.912, 16.16], [0.541, 5.388, 16.382], [2.108, 1.406, 15.188], [7.601, 0.481, 16.122], [4.628, 4.278, 17.894], [10.384, 8.692, 15.821]]}, "run_times": ["melt and quench of 2 cells with the learned potential PET-MAD, 64 runs (165 atoms): 1,908 to 4,987 s each on 4 vCPUs (AMD EPYC, Intel Xeon).", "r²SCAN relaxation, 128 runs (165 atoms): 108 to 736 s each on 16 vCPUs (AMD EPYC, Intel Xeon).", "HSE06 single point, 4 runs (165 atoms): 373 to 729 s each on 16 vCPUs (AMD EPYC, Intel Xeon)."]}